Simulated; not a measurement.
{"formula": "Ba2N", "space_group": "P-3m1", "property": "one free layer's structure and bands, and the energy to peel it off the crystal", "method": {"name": "r²SCAN+rVV10", "program": "dft", "known_error": "In our tests its exfoliation energies lay within the wide scatter of measurements for three crystals and 35% under the one measurement for a fourth, and of gapless layers only graphene has been compared, whose work function it put 0.3 eV too low."}, "notes": ["The layer's values leave out spin–orbit coupling.", "The layer was relaxed with about 14 Å of vacuum between its images, keeping its symmetry, and wasn't tested for distortions or unstable vibrations. Its cell is converged to about 0.3% by its stress, with any steps made between relaxations in fixed cells.", "The space group and the ground state are the bulk crystal's, as are the sizes of the errors in the later notes, though their warnings about the method hold for the layer too."], "caution": "Some of these results are doubtful; see the notes after them.", "structure": {"free_layer": {"layer_group_in_its_standard_setting": "p-3m1", "cell": {"a": 3.929, "b": 3.929, "gamma": 120.0}, "columns": ["element", "x", "y", "height_Å"], "atoms": [["Ba", 0.3333, 0.6667, -1.499], ["Ba", 0.6667, 0.3333, 1.499], ["N", 0.0, 0.0, 0.0]], "relaxed_in": "r²SCAN+rVV10"}, "bulk_crystal": {"cell": {"a": 3.972, "c": 7.593}, "sites": [["Ba", "2d", "1/3", "2/3", 0.1968], ["N", "1a", 0, 0, 0]], "relaxed_in": "r²SCAN+rVV10", "starting_structure": "a calculated one from the Alexandria database"}}, "values": {"exfoliation_energy_meV_per_Å2": 49.8, "exfoliation_energy_meV_per_atom": 227, "layer_band_gap_eV": 0.0, "layer_states_at_fermi_level_per_eV_per_atom": 1.03, "layer_work_function_eV": 3.23, "layer_magnetic_order": "none", "layer_thickness_between_outermost_nuclei_Å": 3.0, "layer_strain_when_freed_percent": -1.1, "layer_spacing_in_the_crystal_Å": 7.59, "shortest_contact_between_layers_Å": 5.14}, "ground_state": {"method": "r²SCAN+rVV10", "program": "dft", "energy_above_hull_meV_per_atom": 0, "magnetic_order": "none"}, "notes_on_the_results": {"notes": ["Those differ slightly, which adds to the error of any difference between the runs, and can by itself fail a check.", "The shortest contact between the crystal's layers is Ba–Ba, which may be partly a chemical bond, unlike those in the van der Waals crystals of our tests."]}, "run_times": {"this_property": ["r²SCAN+rVV10 single point, 3 runs (3 atoms, 1,764 k-points): 13 to 26 s each on 4 vCPUs (AMD EPYC), summing to 52 s.", "r²SCAN+rVV10 single point (3 atoms, 1,764 k-points): 16 s on 16 vCPUs (AMD EPYC).", "r²SCAN+rVV10 single point, 2 runs (3 atoms, 196 k-points, cell with vacuum): 11 to 12 s each on 4 vCPUs (AMD EPYC).", "r²SCAN+rVV10 relaxation in a fixed cell, 3 runs (3 atoms, 196 k-points, cell with vacuum, 3 steps): 29 to 32 s each on 4 vCPUs (AMD EPYC), summing to 92 s.", "r²SCAN+rVV10 single point with band energies (3 atoms, 196 k-points, bands at 115 k-points, cell with vacuum): 14 s on 4 vCPUs (AMD EPYC).", "Together these used 16 vCPU-minutes."]}}